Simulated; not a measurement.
{"formula": "CaMg14CoO16", "space_group": "P4/mmm", "property": "band gap", "method": {"name": "HSE06, without phonons or spin–orbit coupling", "program": "dft", "known_error": "In our tests on 44 magnetic insulators of 3d metals, HSE06 missed the measured gap, mostly an edge of absorption, by 0.7 eV on average, and was usually too wide."}, "notes": ["Excitations within a partly filled d shell can absorb light far below this gap.", "The remaining notes are on the crystal's structure and ground state.", "r²SCAN+U can choose the wrong magnetic order, or give one to a crystal that really has none."], "values": {"band_gap_eV": 4.53, "gap_type": null, "least_direct_gap_eV": null, "sizes_of_the_largest_moments_within_atomic_spheres_μB": {"Co": 2.62}}, "structure": {"cell": {"a": 8.498, "c": 4.273}, "sites": [["Ca", "1a", 0, 0, 0], ["Mg", "2f", 0, 0.5, 0], ["Mg", "4j", 0.2535, 0.2535, 0], ["Mg", "4m", 0.256, 0, 0.5], ["Mg", "4o", 0.2509, 0.5, 0.5], ["Co", "1c", 0.5, 0.5, 0], ["O", "1b", 0, 0, 0.5], ["O", "1d", 0.5, 0.5, 0.5], ["O", "2e", 0, 0.5, 0.5], ["O", "4k", 0.2505, 0.2505, 0.5], ["O", "4l", 0.2636, 0, 0], ["O", "4n", 0.2496, 0.5, 0]], "relaxed_in": "r²SCAN+U (U = 2.3 eV on Co)", "starting_structure": "a calculated one from the Materials Project"}, "ground_state": {"method": "r²SCAN+U", "program": "dft", "energy_above_hull_meV_per_atom": 37, "band_gap_eV": 3.56, "magnetic_order": "antiferromagnetic"}, "notes_on_the_results": {"notes": ["Whether the gap is direct is left open, since the calculated cell, of 64 atoms, is nearly 32 copies of a smaller one, whose bands it folds together."]}, "run_times": {"this_property": ["HSE06 single point with band energies (64 atoms, 12 k-points, bands at 5 k-points, spin-polarised): 70 s on 32 vCPUs (AMD EPYC)."]}}